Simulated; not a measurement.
{"formula": "ScFeGa2", "space_group": "Pnma", "property": "relaxed structure and formation energy", "method": {"name": "r²SCAN", "program": "dft", "known_error": "On magnetic metals in our tests, it missed measured formation enthalpies by 0.08 eV per atom and volumes by 2% on average. Its competing phases and elements may have used any of our builds. Put on one zero, their energies agreed within 0.13 meV per atom in nine of ten, but about one magnetic run in fifty ended in another state."}, "notes": ["A learned potential took the relaxation's first steps, and DFT finished it. No distortion of lower symmetry was looked for, except any that an order of spins or orbitals brings, so the crystal may be unstable against one.", "The hull is built from a list of measured and predicted phases of these elements, in the same method. Most of those were relaxed by a learned potential and then loosely by DFT, which in a few left the potential's cell as it was.", "In our tests the cohesive energies of 22 transition metals missed by 0.4 eV per atom on average, and a compound carries its elements' errors in proportion.", "The states at the Fermi level are averaged over about 0.1 eV.", "A label such as Ga1 counts that element's sites, in the structure's order.", "The formation energy is relative to hcp Sc (ferromagnetic in r²SCAN, unlike the real metal; the moments lower that metal by about 40 meV per Sc atom), ferromagnetic bcc Fe and α-Ga.", "r²SCAN puts the magnetic metals Cr, Fe and Co too low in energy beside many of their compounds, so one that has been made can seem unstable, most of all where that element is among its competing phases. In our tests, the formation energies of CoSb, Co₂P, Zr₂Co, HfCo₂, FeGe, FeSi and Cr₃Si lay about 0.1 to 0.2 eV per atom above measured ones, but those of Pt's alloys with Cr or Fe (CrPt₃, FePt, FePt₃ and Fe₃Pt) lay about as far below.", "r²SCAN can give a metal moments that are too large, or that the real one lacks, and can choose the wrong order."], "structure": {"cell": {"a": 6.726, "b": 3.988, "c": 9.607}, "sites": [["Sc", "4c", 0.2175, 0.25, 0.1763], ["Fe", "4c", 0.4502, 0.25, 0.921], ["Ga", "4c", 0.0788, 0.25, 0.8325], ["Ga", "4c", 0.2838, 0.25, 0.4679]], "relaxed_in": "r²SCAN", "before_relaxation": {"source": "a calculated one from the Alexandria database", "space_group": "Pnma", "cell": {"a": 6.608, "b": 4.027, "c": 9.712}, "sites": [["Sc", "4c", 0.2255, 0.25, 0.1692], ["Fe", "4c", 0.4541, 0.25, 0.9225], ["Ga", "4c", 0.0794, 0.25, 0.8278], ["Ga", "4c", 0.2828, 0.25, 0.463]]}}, "values": {"formation_energy_eV_per_atom": -0.43, "energy_above_hull_meV_per_atom": 49, "cohesive_energy_eV_per_atom": 4.02, "band_gap_eV": 0.0, "states_at_fermi_level_per_eV_per_atom": 0.42, "unenhanced_sommerfeld_coefficient_mJ_per_K2_per_mol_of_atoms": 0.99, "density_g_per_cm3": 6.19, "volume_Å3_per_atom": 16.11, "magnetic_order": "ferromagnetic", "kind_of_order_is_decided_in_this_method": true, "net_moment_μB_per_formula_unit": 2.4, "dimensions_of_bonding": 3, "is_polar": false, "nearest_neighbours_Å": {"Fe–Ga": 2.48, "Ga–Ga": 2.55, "Sc–Ga": 2.82}, "neighbours": {"Sc": "9 Ga (7 at 2.82 to 2.85 and 2 at 3.23 to 3.43 Å), 5 Fe (1 at 2.91, 2 at 3.14 and 2 at 3.28 Å) and 2 Sc at 3.65 Å", "Fe": "5 Ga at 2.48 to 2.64 Å, 2 Fe at 2.59 Å and 5 Sc (1 at 2.91, 2 at 3.14 and 2 at 3.28 Å) [cuboctahedron]", "Ga1": "3 Ga (2 at 2.55 and 1 at 2.76 Å), 2 Fe at 2.59 and 2.64 Å and 4 Sc (2 at 2.82 and 2 at 2.85 Å)", "Ga2": "3 Fe (1 at 2.48 and 2 at 2.58 Å), 3 Ga (2 at 2.55 and 1 at 2.76 Å) and 4 Sc (2 at 2.83, 1 at 2.84 and 1 at 3.23 Å)"}, "lowest_mixture_of_other_formulas": [{"formula": "Sc3Ga5", "space_group": "Pnma", "share_of_atoms": 0.667, "formation_energy_eV_per_atom": -0.655, "structure_is_from": "the Materials Project"}, {"formula": "Fe3Ga", "space_group": "Pm-3m", "share_of_atoms": 0.333, "formation_energy_eV_per_atom": -0.126, "structure_is_from": "the Materials Project"}], "energy_above_that_mixture_meV_per_atom": 49}, "notes_on_the_results": {"notes": ["Another structure of this formula, one built by analogy with a form of ScNiGa₂, in space group Cmcm, lies 32 meV per atom above the crystal."]}, "run_times": {"relaxation_and_ground_state": ["The learned potential PET-OMat, first guess at the structure, which DFT may not use (16 atoms): 9 s on 4 vCPUs (AMD EPYC).", "r²SCAN single point, 2 runs (16 atoms): 17 s (126 k-points, light settings) and 18 s (36 k-points, spin-polarised) on 4 vCPUs (AMD EPYC).", "r²SCAN single point, 19 runs (spin-polarised): from 9 s (16 atoms, 126 k-points, light settings) to 38 s (64 atoms, 30 k-points, light settings) on 16 vCPUs (AMD EPYC), summing to 5.5 min.", "r²SCAN relaxation, 3 runs (16 atoms, spin-polarised): from 25 s (144 k-points, 5 steps) to 53 s (144 k-points, 8 steps) on 16 vCPUs (AMD EPYC), summing to 1.7 min.", "r²SCAN single point with band energies (16 atoms, 360 k-points, bands at 174 k-points, spin-polarised): 37 s on 16 vCPUs (AMD EPYC).", "Together these used 2.1 vCPU-hours."]}}